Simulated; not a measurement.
{"formula": "CaFe12B6", "space_group": "R-3m", "property": "plasma frequency and Fermi velocity", "method": {"name": "r²SCAN", "program": "The DFT code and BoltzTraP2 26.3.1", "known_error": "In our tests on 28 metals, its plasma frequencies missed the measured ones by 13% in the median and were mostly too high, most of all in the magnets Fe and FeSn, at 1.7 and 2.6 times the measured."}, "notes": ["BoltzTraP2 interpolated the bands from 891 irreducible k-points. The sums over the Fermi surface are at 300 K, without spin–orbit coupling. The plasma frequency is Drude's, unscreened. All electrons are taken to have one mean free path λ, which isn't calculated. Correlations that make electrons heavier are left out.", "These are the figures of the magnetic order that is given, and can change much with that order.", "The remaining notes are on the crystal's structure and ground state.", "r²SCAN puts the magnetic metals Cr, Fe and Co too low in energy beside many of their compounds, so one that has been made can seem unstable, most of all where that element is among its competing phases.", "r²SCAN can give a metal moments that are too large, or that the real one lacks, and can choose the wrong order."], "structure": {"cell": {"a": 9.671, "c": 7.417}, "sites": [["Ca", "3a", 0, 0, 0], ["Fe", "18g", 0.3739, 0, 0.5], ["Fe", "18h", 0.0892, 0.9108, 0.3599], ["B", "18h", 0.1529, 0.8471, 0.611]], "relaxed_in": "r²SCAN", "starting_structure": "a guess, made by putting other elements into another crystal's structure, and relaxing or resizing it with learned potentials"}, "values": {"plasma_frequency_eV": 3.21, "rms_fermi_velocity_1e5_m_per_s": 2.84, "resistivity_times_mean_free_path_1e-16_ohm_m2": 16.4, "lowest_plasma_frequency_eV": 3.07, "highest_plasma_frequency_eV": 3.28, "resistivity_times_mean_free_path_along_best_axis_1e-16_ohm_m2": 15.8, "resistivity_times_mean_free_path_along_worst_axis_1e-16_ohm_m2": 16.8, "spin_polarisation_of_current_percent": 62}, "ground_state": {"method": "r²SCAN", "program": "dft", "energy_above_hull_meV_per_atom": 92, "magnetic_order": "ferromagnetic"}, "notes_on_the_results": {"notes": ["The plasma frequency is 3.28 eV in the ab plane and 3.07 along c, with a root mean square of 3.21.", "The resistivity times λ is 16.8 × 10⁻¹⁶ Ω m² in the ab plane and 15.8 along c, with a harmonic mean of 16.4.", "The mean plasma frequency is 2.89 eV for the majority spin and 1.40 eV for the minority spin, which add in squares. In these sums the two spins have 0.17 and 0.34 states per eV and atom, with root-mean-square velocities of 4.40 and 1.52 × 10⁵ m/s. With one relaxation time, the current's spin polarisation is 62%, in favour of the majority spin."]}, "run_times": {"this_property": ["r²SCAN single point with band energies, 13 runs (19 atoms, 400 k-points, spin-polarised): from 29 s (bands at 160 k-points) to 1.7 min (bands at 297 k-points) on 16 vCPUs, summing to 11 min.", "BoltzTraP2, band interpolation and Boltzmann transport, 4 runs (19 atoms, 18 bands): from 6 s (55 irreducible k-points) to 12 s (891 irreducible k-points) on 4 vCPUs (AMD EPYC), summing to 34 s.", "Together these used 3.0 vCPU-hours."]}}